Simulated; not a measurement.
{"fragment": "Br2", "formula": "Br2", "face": "NbSi₂(10-12)", "about": "Part of a network of reactions for the thermal atomic layer deposition of NbSi2 on itself. The slab was cut from the crystal at rev-vdW-DF2's lattice (a = 4.810, c = 6.607 Å), and is 7.6 Å thick, with its lowest 52% of atoms held and Si outermost. In rev-vdW-DF2 it had the lowest surface energy, by only 1 to 3%, of 24 endings of 6 low-index faces that aren't polar, each in its smallest cell, at chemical potentials midway between those of the film's equilibria with its two neighbouring solids. In rev-vdW-DF2's tests of this slab with Cl, CO and an adatom, a finer k-mesh than the energies' moved an energy of adsorption by up to 0.006 eV (0.5%), a wider cell (where the site was the same) by 0.01 eV (1.0%), and more held layers by 0.03 eV (2.5%), where the percentages are of those energies' mean size.", "method": "Plane-wave PAW DFT. rev-vdW-DF2 made the structures and vibrations, from starts that learned potentials proposed, and r²SCAN+rVV10, optB88-vdW and RPBE are single points on those structures. optB88-vdW is close kin to rev-vdW-DF2, so their agreement shows little, and RPBE has no dispersion, so it binds large fragments too weakly. A star marks what is adsorbed. Each fragment is alone in its cell on a clean face, where a film that grows is crowded and rough. Energies are electronic, with no zero-point energy unless they say so. The slab is Nb27Si60, with its lowest 45 atoms held, in a cell of 1.53 nm² by 22.5 Å, with a dipole correction. Its k-mesh is 2×2 shifted for structures and 3×3 shifted for energies, which are extrapolated from a Gaussian smearing of 0.2 eV. Each energy had a search for lower electronic states. rev-vdW-DF2's also tested for a magnet, and the other methods have spin only where it found one. Free molecules and solids were relaxed in rev-vdW-DF2 too, in cells and meshes of their own, and each method has one cutoff for them and the slab. Atoms count as bonded within 1.22 times the sum of their covalent radii plus 0.1 Å, and hollows of different stacking aren't told apart. Wavenumbers are with the slab held still, so by the reduced mass the stretch of a bond to one of its atoms is too low, by up to about half where that atom is much the lighter.", "search": "The learned potential PET-MAD relaxed 40 starts, which were made by docking it at random sites. Another learned potential relaxed 48 more starts. DFT relaxed 2 of the proposed structures.", "known_errors": ["Against 9 binding energies of H, O and small molecules on Ru, Rh and Ir, derived from measurements, the mean absolute error was 0.33 eV (29% of the mean size) in rev-vdW-DF2, 0.49 (43%) in r²SCAN+rVV10, 0.33 (29%) in optB88-vdW and 0.29 (25%) in RPBE. In rev-vdW-DF2, all of them were too strong. RPBE's error is mostly that of NH₃ and two alkanes, which it binds too weakly or not at all. In rev-vdW-DF2, 7 differences between them of over 0.2 eV (0.61 on average) were 25% off, and 100% had the right sign. So rev-vdW-DF2 missed our pass mark (0.2 eV and 25%, with differences under 50% off and 85% right in sign). Trends between faces are barely tested. No measured case had a halogen, a precursor or a large ligand, or was on Mo or a compound.", "A random 75 early fragments were searched again, about three times as hard and from another seed. In rev-vdW-DF2 that found a state over 0.1 eV lower (3% of a mean formation energy) in 6 of them, by at most 0.8 eV. The larger ones among them had had about 50 to 65 starts on PET-MAD, where later ones have 112."], "first_starts_that_became_something_else_on_PET-MAD": {"2 Br*": 39}, "outcome": "No minimum was found in which it stays whole. In rev-vdW-DF2 the lowest of its starts relaxed to 2 Br*.", "run_times": ["a search for a fragment's poses with the learned potential PET-MAD (89 atoms): 214 s on 16 vCPUs (Intel Xeon).", "relaxations with a learned potential, and not DFT (89 atoms): 9 s on one shared H100.", "rev-vdW-DF2 relaxation of a slab, 3 runs (87 to 89 atoms): 33 to 46 s each on 16 vCPUs (AMD EPYC).", "rev-vdW-DF2 single point on a slab, with a search for lower electronic states, 2 runs (87 atoms): 16 to 177 s each on 16 vCPUs (AMD EPYC).", "r²SCAN+rVV10 single point on a slab, with a search for lower electronic states (87 atoms): 126 s on 16 vCPUs (AMD EPYC).", "optB88-vdW single point on a slab, with a search for lower electronic states (87 atoms): 36 s on 16 vCPUs (AMD EPYC).", "RPBE single point on a slab, with a search for lower electronic states (87 atoms): 31 s on 16 vCPUs (AMD EPYC)."]}